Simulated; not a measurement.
{"formula": "Li2PdRhF8", "space_group": "Cmmm", "property": "relaxed structure and formation energy", "method": {"name": "r²SCAN", "program": "dft", "known_error": "On oxides and halides in our tests, it missed measured formation enthalpies by 0.07 eV per atom and volumes by 1% on average. Its competing phases and elements may have used any of our builds. Put on one zero, their energies agreed within 0.13 meV per atom in nine of ten, but about one magnetic run in fifty ended in another state."}, "notes": ["A learned potential took the relaxation's first steps, and DFT finished it. No distortion of lower symmetry was looked for, except any that an order of spins or orbitals brings, so the crystal may be unstable against one.", "The hull is built from a list of measured and predicted phases of these elements, in the same method. Most of those were relaxed by a learned potential and then loosely by DFT, which in a few left the potential's cell as it was.", "In our tests the cohesive energies of 22 transition metals missed by 0.4 eV per atom on average, and a compound carries its elements' errors in proportion.", "A label such as F1 counts that element's sites, in the structure's order.", "The formation energy is relative to bcc Li, fcc Pd (ferromagnetic in r²SCAN, unlike the real metal; the moments lower that metal by about 10 meV per Pd atom), fcc Rh and F₂ molecules.", "Our list of phases has no other structure of this formula, so none was compared.", "r²SCAN can choose the wrong magnetic order, or give one to a crystal that really has none."], "caution": "Some of these results are doubtful; see the notes after them.", "structure": {"cell": {"a": 6.417, "b": 6.657, "c": 6.343}, "sites": [["Li", "4k", 0, 0, 0.2624], ["Pd", "2b", 0.5, 0, 0], ["Rh", "2c", 0.5, 0, 0.5], ["F", "4g", 0.1983, 0, 0], ["F", "4h", 0.1949, 0, 0.5], ["F", "8n", 0, 0.3069, 0.2628]], "relaxed_in": "r²SCAN", "before_relaxation": {"source": "a calculated one from the Alexandria database", "space_group": "Cmmm", "cell": {"a": 6.505, "b": 6.851, "c": 6.484}, "sites": [["Li", "4k", 0, 0, 0.2581], ["Pd", "2b", 0.5, 0, 0], ["Rh", "2c", 0.5, 0, 0.5], ["F", "4g", 0.1969, 0, 0], ["F", "4h", 0.1954, 0, 0.5], ["F", "8n", 0, 0.31, 0.2659]]}}, "values": {"formation_energy_eV_per_atom": -2.168, "energy_above_hull_meV_per_atom": 16, "cohesive_energy_eV_per_atom": 3.81, "band_gap_eV": 0.4, "gap_is_direct": false, "least_direct_gap_eV": 0.45, "density_g_per_cm3": 4.6, "volume_Å3_per_atom": 11.29, "magnetic_order": "ferromagnetic", "kind_of_order_is_decided_in_this_method": false, "net_moment_μB_per_formula_unit": 1.0, "dimensions_of_bonding": 3, "is_polar": false, "nearest_neighbours_Å": {"Pd–F": 1.94, "Li–F": 1.96, "Rh–F": 1.96}, "neighbours": {"Li": "6 F (2 at 1.96, 2 at 2.04 and 2 at 2.09 Å) [LiF₆ octahedron, angles 75 to 103°]", "Pd": "6 F (2 at 1.94 and 4 at 2.10 Å) [PdF₆ octahedron, angles 75 to 105°]", "Rh": "6 F (2 at 1.96 and 4 at 1.98 Å) [RhF₆ octahedron, angles 81 to 99°]", "F1": "1 Pd at 1.94 Å and 2 Li at 2.09 Å", "F2": "1 Rh at 1.96 Å and 2 Li at 1.96 Å", "F3": "1 Rh at 1.98 Å, 1 Li at 2.04 Å and 1 Pd at 2.10 Å"}, "shortest_distances_of_other_pairs_Å": {"Li–Li": 3.01, "Pd–Rh": 3.17, "Li–Rh": 3.54, "Li–Pd": 3.61}, "lowest_mixture_of_other_formulas": [{"formula": "LiPdRhF6", "space_group": "P-31c", "share_of_atoms": 0.5, "formation_energy_eV_per_atom": -2.008, "structure_is_from": "our own calculations"}, {"formula": "Li2PdF6", "space_group": "P4_2/mnm", "share_of_atoms": 0.25, "formation_energy_eV_per_atom": -2.296, "structure_is_from": "the Materials Project"}, {"formula": "Li2RhF6", "space_group": "P4_2/mnm", "share_of_atoms": 0.25, "formation_energy_eV_per_atom": -2.425, "structure_is_from": "the Materials Project"}], "energy_above_that_mixture_meV_per_atom": 16}, "notes_on_the_results": {"notes": ["Another state ties with parallel spins, which are shown by convention.", "The lowest orders that were compared lie within 1 meV per magnetic atom of each other, so in this method the crystal would order only below about 10 K, if at all, unless other pairs of spins couple more strongly.", "Through its 6 F, Li shares edges with 2 Li, and corners with 4 Pd and 4 Rh. Through its 6 F, Pd shares edges with 2 Rh, and corners with 8 Li. Through its 6 F, Rh shares edges with 2 Pd, and corners with 8 Li.", "The magnetic order is undecided, since the lowest states are too close to rank with confidence.", "The gap depends on the order: in r²SCAN and on the same k-points, another state, with opposed spins and no net moment, has a gap that is 0.06 eV wider.", "The band gap runs from the top of the valence bands at the zone-boundary point k = (0, 1, 0) in the minority spin to the bottom of the conduction bands at a point near k = (0, 0.75, 0.5) in the other. The least direct gap within one spin lies at a point near k = (0, 0.75, 0.5). Here k is in the reciprocal axes of the conventional cell.", "Without a U, the gap in r²SCAN of a compound with moments on an open d shell can be several times too narrow."]}, "run_times": {"relaxation_and_ground_state": ["The learned potential PET-MAD, first guess at the structure, which DFT may not use (12 atoms): 12 s on 4 vCPUs (AMD EPYC).", "r²SCAN single point, 10 runs: from 6 s (12 atoms, 96 k-points, light settings) to 22 s (12 atoms, 256 k-points, spin-polarised) on 4 vCPUs, summing to 1.8 min.", "r²SCAN single point, 3 runs (24 atoms, spin-polarised): from 8 s (128 k-points) to 11 s (48 k-points, light settings) on 16 vCPUs, summing to 28 s.", "r²SCAN relaxation (12 atoms, 150 k-points, spin-polarised, 7 steps): 12 s on 16 vCPUs (AMD EPYC).", "r²SCAN single point with band energies, 2 runs (12 atoms, 256 k-points, spin-polarised): 7 s (bands at 37 k-points) and 9 s (bands at 173 k-points) on 16 vCPUs.", "Together these used 23 vCPU-minutes."]}}